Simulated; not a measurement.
{"formula": "Cs2(N3)Br", "space_group": "P4/mbm", "property": "effective masses", "method": {"name": "r²SCAN+rVV10 without spin–orbit coupling or phonons, as the bare bands' conductivity masses, averaged over each edge's carriers at 300 K", "program": "The DFT code and BoltzTraP2 26.3.1", "known_error": "We have no test on bands as narrow as its holes', whose masses depend strongly on the functional, and whose real carriers often hop as small polarons, while in our tests the electrons' masses of 12 semiconductors were 8% off HSE06's."}, "notes": ["A carrier's mass is the harmonic mean over directions.", "The distance to the next band is the least at one k-point, among the states within 0.1 eV of the edge.", "Values are capped at 50 mₑ. A heavier mass is only rough, and the interpolation's noise can make it far too light.", "The remaining notes are on the crystal's structure and ground state.", "r²SCAN makes azides too stable beside N₂. So an azide can seem stable though the real one would release energy by giving off N₂.", "The gap in r²SCAN+rVV10 is typically 20 to 30% too narrow, by our tests."], "structure": {"cell": {"a": 6.266, "c": 8.15}, "sites": [["Cs", "4e", 0, 0, 0.2462], ["N", "2c", 0, 0.5, 0.5], ["N", "4h", 0.1329, 0.6329, 0.5], ["Br", "2d", 0, 0.5, 0]], "relaxed_in": "r²SCAN+rVV10", "starting_structure": "a calculated one from the Materials Cloud three-dimensional crystals database, as copied in the data set Massive Atomic Diversity"}, "values": {"electron_mass_mₑ": 0.7, "electron_masses_by_direction_mₑ": {"in the ab plane": 0.57, "along c": 1.2}, "electron_density_of_states_mass_mₑ": 0.72, "effective_density_of_conduction_states_at_300_K_per_cm3": 1.5e+19, "conduction_bottom_at": "Z", "distance_to_the_next_conduction_band_eV": 0.16, "hole_mass_mₑ": 3.8, "hole_masses_by_direction_mₑ": {"in the ab plane": 2.5, "along c": "over 50"}, "hole_density_of_states_mass_mₑ": 5.5, "effective_density_of_valence_states_at_300_K_per_cm3": 3.2e+20, "valence_top_at": "Z", "distance_to_the_next_valence_band_eV": 0.16}, "ground_state": {"method": "r²SCAN+rVV10", "program": "dft", "energy_above_hull_meV_per_atom": 0, "magnetic_order": "none"}, "notes_on_the_results": {"notes": ["Holes, whose edge lies at Z: 2.53 mₑ in the ab plane and 960 along c, with a harmonic mean of 3.79. Their density-of-states mass, with all bands and valleys, is 5.48 mₑ. At the edge's own wavevector, the next band lies 0.22 eV lower. Among the states within 0.1 eV of the edge, that vertical distance falls to about 0.16 eV."]}, "run_times": {"this_property": ["r²SCAN+rVV10 single point with band energies, 2 runs (12 atoms, 36 k-points): 5 s (bands at 1 k-point) and 12 s (bands at 30 k-points) on 4 vCPUs (AMD EPYC).", "r²SCAN+rVV10 single point with band energies, 4 runs (12 atoms, 36 k-points): from 5 s (bands at 51 k-points) to 11 s (bands at 320 k-points) on 16 vCPUs (AMD EPYC), summing to 31 s.", "BoltzTraP2, band interpolation and Boltzmann transport (12 atoms, 6 bands, 194 irreducible k-points): 4 s on 4 vCPUs (AMD EPYC).", "Together these used 9.7 vCPU-minutes."]}}